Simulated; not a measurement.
{"formula": "CdFe2AsO4", "space_group": "C2/c", "property": "effective masses", "method": {"name": "r²SCAN+U without spin–orbit coupling or phonons, as the bare bands' conductivity masses, averaged over each edge's carriers at 300 K", "program": "The DFT code and BoltzTraP2 26.3.1", "known_error": "We have no test on magnets, whose masses depend strongly on the functional and the U."}, "notes": ["A carrier's mass is the harmonic mean over directions.", "The distance to the next band is the least at one k-point, among the states within 0.1 eV of the edge.", "The moments are held in their order, which a real crystal may have lost at 300 K. Another order, even of nearly the same energy, can halve or double a heavy mass.", "These masses can depend strongly on the U, and with the same U two codes differed by a quarter in one of our tests. Real carriers in such a crystal may hop as small polarons, which are left out.", "Coordinates of k are in the reciprocal axes of the conventional cell.", "The remaining notes are on the crystal's structure and ground state.", "In our tests on oxides, the gap in r²SCAN with a U missed measured ones by 0.5 eV on average, and was about as often too wide as too narrow.", "r²SCAN+U can choose the wrong magnetic order, or give one to a crystal that really has none."], "caution": "Some of these results are doubtful; see the notes after them.", "values": {"electron_mass_mₑ": 0.16, "electron_masses_by_direction_mₑ": {"along c": 0.057, "normal to the bc plane": 1.8, "along b": 4.4}, "electron_density_of_states_mass_mₑ": 0.68, "effective_density_of_conduction_states_at_300_K_per_cm3": 1.4e+19, "conduction_bottom_at": "zone-boundary point k = (1, 0, −0.5)", "distance_to_the_next_conduction_band_of_its_spin_eV": 1.03, "hole_mass_mₑ": 0.2, "hole_masses_by_direction_mₑ": {"at 3° from c": 0.07, "along b": 2.3, "at 3° from the normal to the bc plane": 5.3}, "hole_density_of_states_mass_mₑ": 0.78, "effective_density_of_valence_states_at_300_K_per_cm3": 1.7e+19, "valence_top_at": "zone-boundary point k = (1, 0, −0.5)", "distance_to_the_next_valence_band_of_its_spin_eV": 0.76}, "structure": {"cell": {"a": 8.469, "b": 8.846, "c": 6.251, "beta": 124.76}, "sites": [["Cd", "4c", 0.25, 0.25, 0], ["Fe", "4a", 0, 0, 0], ["Fe", "4d", 0.25, 0.25, 0.5], ["As", "4b", 0, 0.5, 0], ["O", "8f", 0.0269, 0.2574, 0.5239], ["O", "8f", 0.2056, 0.012, 0.3767]], "relaxed_in": "r²SCAN+U (U = 2.5 eV on Fe)", "starting_structure": "a calculated one from the Alexandria database"}, "ground_state": {"method": "r²SCAN+U", "program": "dft", "energy_above_hull_meV_per_atom": 351, "magnetic_order": "antiferromagnetic"}, "notes_on_the_results": {"notes": ["The gap of these bands, 0.18 eV, is well under HSE06's, 0.72, but HSE06 can overstate the gaps of such compounds, so either may be the nearer.", "The real crystal may be a metal, without these band edges.", "The interpolation failed our checks on a uniform k-mesh of 294 points, so these masses are from one of 800, with any finer points near the band edges."]}, "run_times": {"this_property": ["r²SCAN+U single point with band energies, 10 runs (16 atoms, 6×6×6 k-mesh, spin-polarised): from 40 s (bands at 320 k-points) to 3.1 min (bands at 767 k-points) on 16 vCPUs, summing to 15 min.", "BoltzTraP2, band interpolation and Boltzmann transport (16 atoms, 4 bands, 659 irreducible k-points): 8 s on 4 vCPUs (AMD EPYC).", "BoltzTraP2, band interpolation and Boltzmann transport (16 atoms, 4 bands, 1,931 irreducible k-points): 43 s on 32 vCPUs (Intel Xeon).", "Together these used 4.3 vCPU-hours."]}}